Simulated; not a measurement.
{"formula": "TlNpH2Br8", "space_group": "P-1", "property": "relaxed structure and formation energy", "method": {"name": "r²SCAN+rVV10", "program": "dft", "known_error": "On molecular and organic crystals with hydrogen in our tests, none with a Hubbard U, it put 14 formation energies 0.1 eV per atom below their measured enthalpies, and made volumes 5% too small, on average."}, "notes": ["A learned potential took the relaxation's first steps, and DFT finished it. No distortion of lower symmetry was looked for, except any that an order of spins or orbitals brings, so the crystal may be unstable against one.", "The values with spin–orbit coupling rest on a further run, with no atom moved and the spins started along c. All the others leave it out. With Pa to Cm we haven't tested the coupling's effect on the formation energy against measurement, and it can differ much between functionals and between programs.", "The hull is built from a list of measured and predicted phases of these elements, in the same method. Most of those were relaxed by a learned potential and then loosely by DFT, which in a few left the potential's cell as it was.", "In our tests the cohesive energies of Th to Cm missed by up to 1 eV per atom.", "Without spin–orbit coupling, which lowers free atoms of Tl, Pb, Bi and Po, the cohesive energy is too high.", "A label such as Br1 counts that element's sites, in the structure's order.", "Through its 6 Br, Tl shares edges with 2 Np. Through its 6 Br, Np shares edges with 2 Tl.", "Our list of phases has no other structure of this formula, so none was compared.", "A partly filled 5f shell has several states in r²SCAN, and a calculation can end in one that is up to 0.1 eV per atom above the lowest, with another gap and another ranking of the magnetic orders.", "The moments on neptunium are the spins alone, without the orbital moment, which opposes the spin and is usually as large or larger. The real moments on neptunium, and their order, may be quite different, or they may vanish.", "Neptunium has no stable isotope, so this crystal is radioactive.", "Its gap is called direct or indirect in the zone of the magnetic cell, which is twice as large as the crystal's primitive cell and folds its bands. r²SCAN puts the filled 5f levels of neptunium too high and the empty ones too low, so the real gap may be much wider than r²SCAN's, as it was by 1.5 to 2 eV in our tests of three dioxides.", "With spin–orbit coupling a gap in r²SCAN+rVV10 is usually too narrow, so it needn't be nearer the real one than the gap without.", "r²SCAN+rVV10 can choose the wrong magnetic order, or give one to a crystal that really has none."], "caution": "Some of these results are doubtful; see the notes after them.", "structure": {"cell": {"a": 6.671, "b": 7.2, "c": 9.08, "alpha": 106.38, "beta": 86.58, "gamma": 115.2}, "sites": [["Tl", "1a", 0, 0, 0], ["Np", "1b", 0, 0, 0.5], ["H", "2i", 0.4523, 0.5558, 0.7783], ["Br", "2i", 0.0985, 0.7769, 0.2382], ["Br", "2i", 0.0244, 0.74, 0.6527], ["Br", "2i", 0.433, 0.2583, 0.5706], ["Br", "2i", 0.4513, 0.7138, 0.9184]], "relaxed_in": "r²SCAN+rVV10", "before_relaxation": {"source": "a calculated one from the Alexandria database", "space_group": "P-1", "cell": {"a": 7.495, "b": 8.183, "c": 9.323, "alpha": 111.22, "beta": 90.15, "gamma": 115.64}, "sites": [["Tl", "1a", 0, 0, 0], ["Np", "1b", 0, 0, 0.5], ["H", "2i", 0.4466, 0.5523, 0.796], ["Br", "2i", 0.068, 0.7877, 0.2288], ["Br", "2i", 0.0707, 0.7919, 0.6405], ["Br", "2i", 0.3949, 0.2661, 0.5824], ["Br", "2i", 0.4833, 0.7289, 0.9354]]}}, "values": {"formation_energy_eV_per_atom": -0.898, "energy_above_hull_meV_per_atom": 45, "cohesive_energy_eV_per_atom": 2.88, "band_gap_eV": 0.96, "gap_is_direct": false, "least_direct_gap_eV": 0.98, "density_g_per_cm3": 4.76, "volume_Å3_per_atom": 31.47, "magnetic_order": "antiferromagnetic", "kind_of_order_is_decided_in_this_method": true, "net_moment_μB_per_formula_unit": 0.0, "formation_energy_with_spin_orbit_eV_per_atom": -0.89, "band_gap_with_spin_orbit_eV": 0.8, "dimensions_of_bonding": 1, "is_polar": false, "nearest_neighbours_Å": {"H–Br": 1.45, "Np–Br": 2.68, "Tl–Br": 3.22}, "neighbours": {"Tl": "6 Br (2 at 3.22, 2 at 3.27 and 2 at 3.35 Å) [TlBr₆ octahedron, angles 71 to 109°]", "Np": "6 Br (4 at 2.68 and 2 at 2.69 Å) [NpBr₆ octahedron]", "H": "1 Br at 1.45 Å, facing 1 Br at 2.38 Å (Br–H···Br 171°)", "Br1 and Br2": "1 Np at 2.68 to 2.69 Å and 1 Tl at 3.22 to 3.27 Å", "Br3": "1 H at 2.38 Å (bonded to another atom) and 1 Np at 2.68 Å", "Br4": "1 H at 1.45 Å and 1 Tl at 3.35 Å"}, "lowest_mixture_of_other_formulas": [{"formula": "HBr", "space_group": "Cmc2_1", "share_of_atoms": 0.333, "formation_energy_eV_per_atom": -0.264, "structure_is_from": "the Materials Project"}, {"formula": "NpBr4", "space_group": "I4_1/a", "share_of_atoms": 0.312, "formation_energy_eV_per_atom": -1.599, "structure_is_by_analogy": true}, {"formula": "Tl2NpBr6", "space_group": "P2_1/c", "share_of_atoms": 0.188, "formation_energy_eV_per_atom": -1.379, "structure_is_from": "Alexandria"}, {"formula": "TlBr3", "space_group": "C2/m", "share_of_atoms": 0.167, "formation_energy_eV_per_atom": -0.577, "structure_is_by_analogy": true}], "energy_above_that_mixture_meV_per_atom": 45}, "notes_on_the_results": {"notes": ["The crystal's relaxation moved far from the starting structure.", "The strongest bonds, judged by their lengths, form chains, and the shortest contact between those is H–Br at 2.38 Å. Between atoms other than H it is Br–Br at 3.67 Å.", "The formation energy is relative to hcp Tl, α-Np, H₂ molecules and solid Br₂.", "Spin–orbit coupling changes the gap by at most a third, and on average narrows the direct gaps by under a third of the least one, so the bands are taken not to be inverted by it."]}, "run_times": {"relaxation_and_ground_state": ["The learned potential PET-OMat, first guess at the structure, which DFT may not use (12 atoms): 12 s on 4 vCPUs (AMD EPYC).", "r²SCAN+rVV10 single point, 18 runs (spin-polarised): from 21 s (12 atoms, 48 k-points, light settings) to 6.2 min (24 atoms, 24 k-points, light settings) on 16 vCPUs, summing to 38 min.", "r²SCAN+rVV10 single point (12 atoms, 40 k-points, light settings): 33 s on 4 vCPUs (Intel Xeon).", "r²SCAN+rVV10 relaxation, 5 runs (spin-polarised): from 78 s (12 atoms, 60 k-points, 2 steps) to 12 min (12 atoms, 3×3×3 k-mesh, 20 steps) on 16 vCPUs, summing to 20 min.", "r²SCAN+rVV10 single point with band energies, 3 runs (24 atoms, spin-polarised): from 57 s (24 k-points, bands at 12 k-points) to 3.2 min (60 k-points, bands at 21 k-points) on 16 vCPUs, summing to 7.3 min.", "r²SCAN+rVV10+SOC single point with band energies, 2 runs (24 atoms, 24 k-points): 8.8 min (bands at 12 k-points) and 2.2 h (with a search for the band edges over many further k-points) on 16 vCPUs.", "Together these used 56 vCPU-hours."]}}